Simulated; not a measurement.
{"formula": "Ba6As3N", "space_group": "R-3", "property": "band gap", "method": {"name": "HSE06, without phonons or spin–orbit coupling, but for the values that name the coupling", "program": "dft", "known_error": "In our tests on 150 semiconductors to which it gave 1 to 4 eV, HSE06 missed the measured gap by 0.3 eV on average, and was up to about 1 eV too narrow in ionic ones."}, "notes": ["Coordinates of k are in the reciprocal axes of the conventional cell."], "structure": {"cell": {"a": 13.621, "c": 14.175}, "sites": [["Ba", "18f", 0.036, 0.1954, 0.3978], ["Ba", "18f", 0.0349, 0.1916, 0.904], ["As", "18f", 0.0524, 0.2723, 0.1765], ["N", "3a", 0, 0, 0], ["N", "3b", 0, 0, 0.5]], "relaxed_in": "r²SCAN+rVV10", "starting_structure": "a calculated one from the Alexandria database"}, "values": {"band_gap_eV": 1.25, "gap_type": "indirect", "valence_top_at": "zone-boundary point k = (0.5, 0.5, 0)", "conduction_bottom_at": "Γ", "least_direct_gap_eV": 1.36, "least_direct_gap_at": "Γ", "band_gap_with_spin_orbit_eV": 1.23}, "ground_state": {"method": "r²SCAN+rVV10", "program": "dft", "energy_above_hull_meV_per_atom": 90, "band_gap_eV": 0.84, "magnetic_order": "none"}, "notes_on_the_results": {"notes": ["The gap with spin–orbit coupling is HSE06's, less the 0.02 eV that the coupling takes from the gap in r²SCAN on this structure."]}, "run_times": {"this_property": ["HSE06 single point with band energies (20 atoms, 3×3×3 k-mesh, bands at 5 k-points): 49 s on 32 vCPUs (AMD EPYC).", "r²SCAN single point (20 atoms, 3×3×3 k-mesh): 20 s on 4 vCPUs (AMD EPYC).", "r²SCAN single point (20 atoms, 54 k-points): 11 s on 16 vCPUs (AMD EPYC).", "r²SCAN single point with band energies, 2 runs (20 atoms, 54 k-points): 19 s (bands at 32 k-points) and 24 s (bands at 33 k-points) on 16 vCPUs (AMD EPYC).", "r²SCAN+SOC single point with band energies (20 atoms, 3×3×3 k-mesh, with a search for the band edges over many further k-points): 24 s on 16 vCPUs (AMD EPYC).", "Together these used 48 vCPU-minutes.", "Of these, the runs added for a study of the band edges with spin–orbit coupling (methods run: r²SCAN, r²SCAN+SOC) used 22 vCPU-minutes.", "A calculation may also rest on runs that weren't added for it."]}}